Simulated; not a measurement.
{"formula": "La3Rh2Au4", "space_group": "C2/m", "property": "Mössbauer parameters", "of": {"nucleus": "197Au"}, "method": {"name": "r²SCAN", "program": "dft", "known_error": "Those of linear gold(I) were 11 to 38% too small, and those of square-planar gold(III) up to 1.9 mm/s off, most of all where the measured one is near zero."}, "notes": ["Spin–orbit coupling is left out, which can move the gradients at and beside Au. In our tests it moved some heavy elements' by next to nothing, and Bi's in Bi₂Se₃ by over half.", "The line was fitted to shifts from −1.47 to +2.45 mm/s, so one outside that range may be further off."], "values": {"sites": {"Au1": {"isomer_shift_mm_per_s": null, "quadrupole_splitting_mm_per_s": -0.5, "Vzz_1e21_V_per_m2": -4.51, "asymmetry": 0.57, "Vzz_axis": "along b"}, "Au2": {"isomer_shift_mm_per_s": null, "quadrupole_splitting_mm_per_s": 4.24, "Vzz_1e21_V_per_m2": 39.1, "asymmetry": 0.38, "Vzz_axis": "at 89° to its shortest bond (to Rh)"}}}, "structure": {"cell": {"a": 10.187, "b": 4.674, "c": 9.411, "beta": 111.04}, "sites": [["La", "2a", 0, 0, 0], ["La", "4i", 0.375, 0, 0.3042], ["Rh", "4i", 0.3879, 0, 0.7098], ["Au", "4i", 0.127, 0, 0.4521], ["Au", "4i", 0.2863, 0, 0.9378]], "relaxed_in": "r²SCAN", "starting_structure": "a calculated one from the Alexandria database"}, "ground_state": {"method": "r²SCAN", "program": "dft", "energy_above_hull_meV_per_atom": 94, "magnetic_order": "none"}, "notes_on_the_results": {"notes": ["The parameters are for atoms at rest. Velocities are for the γ ray of 77.3 keV. The splitting has the sign of eQVzz, for the ground level's tabulated quadrupole moment Q of +547 mb (Stone, IAEA, INDC(NDS)-0833, 2021). A site's number counts its element's sites in the structure's order.", "At Au1 the isomer shift comes out as +4.37 mm/s.", "At Au2 the isomer shift comes out as +6.31 mm/s.", "By Löwdin's projections in the DFT code, Au1's d orbitals hold 9.68 electrons, and dxy + dx²−y² − (dxz + dyz)/2 − dz² is +0.02, with z along the axis of Vzz; Au2's d orbitals hold 9.61 electrons, and dxy + dx²−y² − (dxz + dyz)/2 − dz² is −0.01, with z along the axis of Vzz. These counts move charge from anions to cations, so they compare only between sites with like neighbours, and to about 0.03 electron. A positive imbalance makes Vzz more positive, but uneven p orbitals, which aren't counted, often outweigh it.", "The isomer shift is against a source in Pt, from the density at the nucleus by a straight line that is fitted to the measured shifts of 12 sites. It misses those by nearly a fifth of their range, so the shift isn't given as a value."]}, "run_times": {"this_property": ["r²SCAN single point with electric field gradients (9 atoms, 1,920 k-points): 84 s on 16 vCPUs (Intel Xeon).", "r²SCAN single point with electric field gradients on a coarser k-mesh as a check (9 atoms, 980 k-points): 1.9 min on 4 vCPUs (Intel Xeon).", "r²SCAN single point (9 atoms, 480 k-points): 28 s on 16 vCPUs (Intel Xeon).", "Together these used 37 vCPU-minutes."]}}